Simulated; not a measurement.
{"material": "amorphous SiO₂/largely crystalline HfO₂ with an oxide layer of 75% Ti and 25% Lu", "family": "dipole layers between amorphous silica and largely crystalline hafnia", "design": {"dopant": "Ti", "codopant": "Lu", "share": 25}, "added_cations_1e14_per_cm2": {"Lu": 1.81, "Ti": 5.44}, "method": "Learned potentials made this structure. NEP89 quenched the two films, and PET-MAD relaxed them, and then, with every mass set to 25 u, melted the middle of the stack at 5000 K, held it at 3200 K for 4.5 ps, cooled it to 1400 K in 9 ps and then to 100 K, and relaxed it. r²SCAN at 500 eV (PAW, Γ point, dipole correction) then relaxed it for up to 12 steps, towards 0.12 eV/Å. Atoms tagged 0 stayed where the potentials put them, and those tagged 2 moved as one body. The undoped stacks' and crystalline oxides' values were calculated beforehand in the DFT code, with the same PAW files. A threshold shift is the vacuum step of a blank, which is the same stack with a layer of HfO₂, less this stack's.", "check_against_measurements": "This method missed its check: for six elements, differences between mean shifts were 0.32 V off, where 0.25 was allowed and predicting no change gives 0.44. That supports a large change's direction, and not its size. The other quantities are unchecked. No measured shift was compared for Lu. Measured with Ti alone, in other stacks: about +0.25 V for 1 nm of its oxide (Maeng et al., Applied Physics Letters 96, 082905, 2010).", "limits": "There is no silicon channel, gate metal or fixed charge, and the layer was put at the interface by hand. The potentials have no explicit long-range electrostatics. PET-MAD's energies favour large dipoles more than r²SCAN's do, so it probably exaggerates differences between layers. The slab's free faces can set its gap. The melt's height is fixed by an assumed volume for each oxide, which the added thickness mostly repeats.", "note": "This is one small glass. Its step scatters from glass to glass by 0.6 to 1.2 V, depending on the layer, so only the mean of many is a prediction. A state's shares are as the DFT code divides it among the atoms, and another division would give other shares.", "zero_of_the_shifts": "The blank only adds HfO₂ to HfO₂, which should shift nothing, yet its vacuum step lies 0.26 ± 0.05 V from that of the stack with no layer, for an unknown cause. So the zero of these shifts is unsure by about that much, and those from the blank were mostly more negative than the measured ones. This layer's mean shift is negative from the blank and positive from the stack with no layer, so the calculation doesn't show which way it moves a threshold.", "threshold_shift_of_all_cells_V": {"mean": -0.099, "standard_error": 0.064, "cells": 126, "mean_from_the_stack_with_no_layer": 0.167}, "r2SCAN": {"vacuum_step_hafnia_less_silica_eV": -0.789, "slab_gap_eV": 3.116, "highest_filled_state_shares": {"Si": 0.02, "O": 0.93, "Hf": 0.01, "Ti": 0.01, "Lu": 0.04}, "lowest_empty_state_shares": {"Si": 0.01, "O": 0.2, "Hf": 0.01, "Ti": 0.78, "Lu": 0.01}, "threshold_shift_V": -0.173, "largest_force_left_eV_per_angstrom": 0.523, "dopants": {"Lu": {"effective_coordination_number": 5.09, "oxygen_bond_angstrom": 2.188, "share_of_its_oxygens_on_Si": 0.5, "share_of_its_oxygens_on_Hf": 0.2}, "Ti": {"effective_coordination_number": 4.56, "oxygen_bond_angstrom": 1.891, "share_of_its_oxygens_on_Si": 0.3, "share_of_its_oxygens_on_Hf": 0.63}}, "Si_O_Si_bridges": 40, "oxygens_on_one_Si": 15, "O_O_bonds": 0}, "structure_from_the_learned_potentials": {"cell_angstrom": [10.5, 10.5, 29.0], "elements": "Si O Si O O Si Si O Si O O O O Si O Si O O O O Si O Si O O Si Si Si O O O O Si O O Si O O O Si O O O Si O Si O O O O O O O Si Si O O O O O O O Si Si Si O Si O O Si O O Hf Hf Hf Hf Hf O O O Hf Hf O Hf Hf O O O O O O Hf O O O O O O Hf Hf O Hf O O O O O O Hf O O O Hf O Hf O Hf Hf O O O O O Hf O Hf O O O O O Hf Hf O Hf Hf O O O O O O O O Ti Lu Ti Ti O O O O O O Lu O Ti O O O Ti O O Ti O O O", "tags": "11110010100100000000010111100001010100101010001010110011000111111111001122212222211122112112121211111212111212122212112122121212122112212111212211111111111111111111111", "positions_angstrom": [[7.028, 4.767, 9.092], [7.453, 0.53, 13.812], [2.946, 0.996, 10.85], [9.526, 9.714, 14.991], [0.617, 8.298, 5.788], [5.634, 7.336, 8.469], [6.601, 0.755, 15.176], [6.863, 6.361, 8.918], [8.481, 9.761, 13.736], [8.092, 10.269, 7.865], [0.619, 5.64, 5.924], [4.84, 8.071, 9.633], [3.835, 1.949, 5.298], [0.667, 4.243, 6.754], [4.625, 6.351, 7.643], [8.202, 0.136, 6.27], [4.425, 3.103, 7.54], [7.179, 9.641, 5.458], [0.771, 4.534, 8.352], [8.822, 2.155, 8.499], [4.677, 1.736, 8.378], [5.58, 4.19, 9.585], [8.435, 2.931, 7.132], [2.298, 8.622, 10.08], [7.698, 3.836, 12.669], [4.105, 4.123, 10.225], [2.338, 0.825, 13.818], [1.352, 7.004, 6.384], [7.817, 1.752, 6.147], [5.42, 7.312, 5.297], [9.778, 3.491, 6.432], [10.154, 9.231, 10.121], [3.579, 0.453, 5.941], [1.631, 2.496, 18.311], [2.006, 3.444, 6.321], [3.829, 8.655, 10.745], [9.753, 10.49, 5.79], [1.272, 7.04, 8.018], [4.403, 7.793, 12.038], [5.799, 8.831, 5.863], [2.545, 9.731, 13.603], [2.869, 7.014, 5.836], [1.681, 0.59, 9.935], [7.788, 0.97, 8.913], [6.238, 1.427, 8.702], [0.658, 9.84, 6.286], [8.222, 4.488, 10.14], [2.009, 0.063, 5.731], [0.906, 6.275, 10.551], [0.725, 9.852, 7.895], [8.162, 0.536, 10.388], [7.55, 8.668, 11.097], [3.978, 0.544, 7.519], [3.627, 3.347, 6.144], [0.65, 6.256, 12.217], [4.041, 10.292, 10.927], [5.976, 8.555, 7.456], [4.214, 4.76, 5.545], [7.401, 4.099, 7.655], [0.994, 0.697, 14.8], [1.922, 5.62, 12.945], [3.823, 2.216, 9.877], [8.272, 4.955, 11.715], [1.497, 5.773, 9.15], [8.817, 9.658, 10.96], [4.171, 4.266, 11.782], [1.092, 9.62, 9.481], [4.82, 4.704, 15.076], [4.566, 9.791, 5.38], [4.319, 6.324, 6.04], [6.856, 7.778, 16.514], [2.983, 5.044, 9.483], [6.785, 4.366, 22.172], [9.372, 2.613, 23.27], [4.122, 9.615, 23.263], [2.28, 4.57, 18.254], [9.375, 9.612, 23.268], [8.226, 0.866, 23.696], [5.376, 6.114, 21.687], [2.654, 6.115, 21.883], [1.538, 4.366, 22.174], [4.881, 6.065, 19.611], [2.567, 4.063, 16.399], [10.451, 2.532, 19.528], [9.372, 6.111, 23.27], [5.416, 4.368, 23.646], [9.134, 4.086, 19.268], [1.085, 4.368, 20.04], [0.166, 7.868, 23.636], [1.559, 8.106, 16.133], [7.8, 0.736, 16.286], [1.539, 7.866, 22.166], [3.953, 7.904, 19.864], [8.224, 4.366, 23.698], [4.167, 2.068, 17.719], [0.165, 4.361, 23.644], [5.445, 10.16, 15.324], [3.867, 9.422, 17.795], [2.292, 7.918, 18.038], [0.942, 8.909, 14.498], [6.024, 2.254, 15.166], [6.788, 7.861, 22.168], [3.37, 1.716, 14.629], [2.652, 2.618, 21.886], [6.483, 0.895, 20.011], [3.902, 0.806, 19.843], [9.282, 7.872, 19.867], [0.127, 2.608, 21.688], [5.249, 2.599, 19.491], [7.906, 6.112, 21.876], [6.496, 7.83, 19.966], [5.373, 2.624, 21.687], [6.789, 0.866, 22.168], [2.651, 9.616, 21.875], [10.442, 9.627, 19.585], [5.415, 0.867, 23.635], [7.856, 0.849, 18.39], [5.015, 9.555, 19.638], [8.226, 7.858, 23.696], [9.215, 0.903, 19.925], [7.901, 2.617, 21.882], [2.975, 7.869, 23.693], [9.006, 9.595, 18.083], [4.122, 2.617, 23.273], [0.902, 6.108, 18.067], [1.536, 0.865, 22.169], [6.394, 9.7, 18.108], [2.975, 0.864, 23.694], [4.441, 7.399, 15.982], [0.124, 9.617, 21.682], [5.416, 7.866, 23.639], [7.79, 8.01, 18.405], [4.096, 2.978, 15.887], [2.975, 4.369, 23.703], [4.124, 6.116, 23.272], [10.128, 5.986, 19.568], [5.374, 9.611, 21.68], [1.4, 9.972, 18.096], [3.418, 6.234, 18.156], [6.446, 4.412, 19.994], [0.131, 6.111, 21.689], [1.288, 8.004, 19.875], [0.166, 0.861, 23.642], [7.898, 9.613, 21.886], [5.928, 6.179, 15.749], [7.667, 3.496, 14.64], [7.442, 4.608, 18.172], [6.548, 7.669, 12.393], [9.707, 1.757, 17.609], [9.405, 10.014, 12.434], [7.62, 8.42, 13.677], [6.863, 2.718, 18.13], [9.726, 5.44, 12.245], [5.957, 5.782, 17.945], [3.952, 5.717, 13.258], [0.437, 7.677, 13.006], [9.82, 1.117, 15.866], [5.942, 6.612, 13.959], [3.9, 4.192, 19.555], [8.55, 6.16, 18.206], [5.269, 8.864, 16.562], [2.419, 1.498, 12.28], [9.466, 2.502, 14.96], [2.546, 0.9, 18.572], [7.385, 4.867, 16.201], [7.178, 6.178, 11.724], [1.29, 0.843, 20.096]]}, "structure_after_r2SCAN": {"cell_angstrom": [10.5, 10.5, 29.0], "elements": "Si O Si O O Si Si O Si O O O O Si O Si O O O O Si O Si O O Si Si Si O O O O Si O O Si O O O Si O O O Si O Si O O O O O O O Si Si O O O O O O O Si Si Si O Si O O Si O O Hf Hf Hf Hf Hf O O O Hf Hf O Hf Hf O O O O O O Hf O O O O O O Hf Hf O Hf O O O O O O Hf O O O Hf O Hf O Hf Hf O O O O O Hf O Hf O O O O O Hf Hf O Hf Hf O O O O O O O O Ti Lu Ti Ti O O O O O O Lu O Ti O O O Ti O O Ti O O O", "tags": "11110010100100000000010111100001010100101010001010110011000111111111001122212222211122112112121211111212111212122212112122121212122112212111212211111111111111111111111", "positions_angstrom": [[7.022, 4.768, 9.068], [6.983, 0.499, 13.438], [2.907, 1.05, 10.801], [8.987, 9.87, 14.923], [0.617, 8.298, 5.788], [5.634, 7.336, 8.469], [6.047, 0.863, 14.723], [6.863, 6.361, 8.918], [8.045, 9.795, 13.608], [8.092, 10.269, 7.865], [0.619, 5.64, 5.924], [4.834, 8.079, 9.633], [3.835, 1.949, 5.298], [0.667, 4.243, 6.754], [4.625, 6.351, 7.643], [8.202, 0.136, 6.27], [4.425, 3.103, 7.54], [7.179, 9.641, 5.458], [0.771, 4.534, 8.352], [8.822, 2.155, 8.499], [4.677, 1.736, 8.378], [5.574, 4.227, 9.611], [8.435, 2.931, 7.132], [2.279, 8.616, 10.057], [7.509, 3.606, 12.277], [4.112, 4.246, 10.288], [1.795, 0.953, 13.598], [1.352, 7.004, 6.384], [7.817, 1.752, 6.147], [5.42, 7.312, 5.297], [9.778, 3.491, 6.432], [10.15, 9.228, 10.145], [3.579, 0.453, 5.941], [0.959, 2.679, 17.956], [2.006, 3.444, 6.321], [3.799, 8.692, 10.719], [9.753, 10.49, 5.79], [1.272, 7.04, 8.018], [4.354, 7.817, 12.01], [5.799, 8.831, 5.863], [1.952, 9.857, 13.328], [2.869, 7.014, 5.836], [1.657, 0.595, 9.89], [7.788, 0.97, 8.913], [6.238, 1.427, 8.702], [0.658, 9.84, 6.286], [8.313, 4.461, 9.968], [2.009, 0.063, 5.731], [0.76, 6.267, 10.492], [0.725, 9.852, 7.895], [8.148, 0.493, 10.377], [7.492, 8.585, 10.97], [3.978, 0.544, 7.519], [3.627, 3.347, 6.144], [0.462, 6.17, 12.136], [3.978, 10.32, 10.938], [5.976, 8.555, 7.456], [4.214, 4.76, 5.545], [7.401, 4.099, 7.655], [0.297, 0.964, 14.293], [1.776, 5.679, 12.874], [3.819, 2.215, 9.863], [8.295, 4.756, 11.567], [1.461, 5.781, 9.145], [8.757, 9.584, 10.907], [4.159, 4.448, 11.835], [1.074, 9.623, 9.475], [4.523, 4.745, 14.985], [4.566, 9.791, 5.38], [4.319, 6.324, 6.04], [6.352, 7.94, 16.166], [2.964, 5.104, 9.51], [6.027, 4.515, 21.828], [8.614, 2.762, 22.927], [3.364, 9.764, 22.919], [1.662, 4.722, 17.855], [8.616, 9.761, 22.924], [7.467, 1.015, 23.352], [4.618, 6.263, 21.344], [1.896, 6.264, 21.539], [0.78, 4.515, 21.83], [4.208, 6.244, 19.24], [2.051, 4.179, 16.025], [9.758, 2.699, 19.176], [8.613, 6.26, 22.926], [4.658, 4.517, 23.303], [8.46, 4.262, 19.008], [0.419, 4.547, 19.669], [-0.593, 8.017, 23.293], [1.018, 8.296, 15.79], [7.129, 0.892, 15.935], [0.78, 8.015, 21.823], [3.184, 8.05, 19.501], [7.466, 4.515, 23.354], [3.569, 2.215, 17.455], [-0.593, 4.51, 23.3], [4.906, 10.244, 14.893], [3.333, 9.319, 17.306], [1.64, 8.022, 17.704], [0.332, 9.032, 14.156], [5.385, 2.314, 14.591], [6.029, 8.01, 21.824], [2.738, 1.624, 14.681], [1.893, 2.767, 21.543], [5.758, 1.02, 19.651], [3.178, 0.879, 19.481], [8.544, 8.078, 19.621], [-0.631, 2.757, 21.344], [4.603, 2.759, 19.179], [7.148, 6.261, 21.533], [5.743, 7.985, 19.64], [4.614, 2.773, 21.343], [6.03, 1.015, 21.825], [1.893, 9.765, 21.531], [9.729, 9.788, 19.252], [4.656, 1.016, 23.292], [7.158, 0.972, 18.02], [4.327, 9.665, 19.247], [7.467, 8.007, 23.352], [8.506, 1.065, 19.561], [7.142, 2.766, 21.538], [2.217, 8.018, 23.35], [8.338, 9.727, 17.766], [3.364, 2.766, 22.929], [0.31, 6.26, 17.668], [0.778, 1.014, 21.825], [5.749, 9.824, 17.747], [2.217, 1.013, 23.35], [4.094, 7.414, 15.217], [-0.634, 9.766, 21.339], [4.658, 8.015, 23.296], [7.122, 8.146, 18.139], [3.576, 3.051, 15.644], [2.216, 4.518, 23.36], [3.365, 6.265, 22.929], [9.563, 6.249, 19.232], [4.616, 9.76, 21.336], [0.825, 10.068, 17.842], [2.845, 6.382, 17.694], [5.757, 4.567, 19.668], [-0.628, 6.26, 21.346], [0.502, 8.035, 19.528], [-0.593, 1.01, 23.298], [7.14, 9.762, 21.542], [5.682, 6.256, 15.609], [6.752, 3.885, 14.165], [6.902, 4.726, 17.973], [6.501, 7.5, 12.215], [9.053, 1.928, 17.273], [9.193, 9.9, 12.451], [7.278, 8.398, 13.577], [6.212, 2.874, 17.836], [9.734, 5.097, 12.191], [5.452, 6.047, 17.658], [3.718, 5.999, 13.33], [0.02, 7.574, 12.832], [9.142, 1.418, 15.487], [6.035, 6.22, 13.746], [3.243, 4.372, 19.182], [7.991, 6.35, 17.933], [4.678, 8.912, 16.067], [2.302, 1.664, 12.155], [8.566, 2.78, 14.699], [1.823, 1.082, 18.278], [6.976, 4.909, 16.066], [7.365, 6.106, 11.614], [0.551, 1.031, 19.748]]}, "run_times": ["melt and quench of 2 cells with the learned potential PET-MAD, 64 runs (167 atoms): 2,076 to 5,847 s each on 4 vCPUs (AMD EPYC, Intel Xeon).", "r²SCAN relaxation, 128 runs (167 atoms): 122 to 1,165 s each on 16 vCPUs (AMD EPYC, Intel Xeon).", "HSE06 single point, 4 runs (167 atoms): 754 to 1,381 s each on 16 vCPUs (Intel Xeon)."]}